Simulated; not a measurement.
{"formula": "ICl5", "space_group": "Pm", "property": "plasma frequency and Fermi velocity", "method": {"name": "r²SCAN+rVV10", "program": "The DFT code and BoltzTraP2 26.3.1", "known_error": "In our tests on 28 metals, its plasma frequencies missed the measured ones by 13% in the median and were mostly too high, most of all in the magnets Fe and FeSn, at 1.7 and 2.6 times the measured."}, "notes": ["BoltzTraP2 interpolated the bands from 2275 irreducible k-points. The sums over the Fermi surface are at 300 K, without spin–orbit coupling. The plasma frequency is Drude's, unscreened. All electrons are taken to have one mean free path λ, which isn't calculated. Correlations that make electrons heavier are left out."], "caution": "Some of these results are doubtful; see the notes after them.", "structure": {"cell": {"a": 4.783, "b": 5.113, "c": 7.735, "beta": 93.54}, "sites": [["I", "1a", 0, 0, 0], ["Cl", "1a", 0.3624, 0, 0.2399], ["Cl", "1a", 0.6213, 0, 0.7709], ["Cl", "1b", 0.1588, 0.5, 0.5831], ["Cl", "1b", 0.7664, 0.5, 0.4785], ["Cl", "1b", 0.9209, 0.5, 0.0445]], "relaxed_in": "r²SCAN+rVV10", "starting_structure": "a calculated one from the Alexandria database"}, "values": {"plasma_frequency_eV": 2.05, "rms_fermi_velocity_1e5_m_per_s": 4.23, "resistivity_times_mean_free_path_1e-16_ohm_m2": 63.5, "lowest_plasma_frequency_eV": 0.12, "highest_plasma_frequency_eV": 3.32, "resistivity_times_mean_free_path_along_best_axis_1e-16_ohm_m2": 30.0, "resistivity_times_mean_free_path_along_worst_axis_1e-16_ohm_m2": null}, "ground_state": {"method": "r²SCAN+rVV10", "program": "dft", "energy_above_hull_meV_per_atom": 102, "magnetic_order": "none"}, "notes_on_the_results": {"notes": ["The plasma frequency is 3.32 eV along b, 1.25 along a and 0.12 normal to the ab plane, with a root mean square of 2.05. On their own k-mesh, these sums have 0.28 states per eV and atom at the Fermi level.", "The resistivity times λ is 30.0 × 10⁻¹⁶ Ω m² along b, 72.5 along a and 7600 normal to the ab plane, with a harmonic mean of 63.5. A product of over 999 isn't given as a value, since it is only rough, and the k-mesh's noise can make it far too low.", "A plasma frequency under 0.2 eV may be mostly the k-mesh's noise.", "The remaining notes are on the crystal's structure and ground state.", "In our runs, under 1% of the halogen-rich crystals that began from a measured structure were metals without moments. So the real crystal may distort, split its valences or take moments, and have a gap, though HSE06 seldom opened one in such a metal's own structure."]}, "run_times": {"this_property": ["r²SCAN+rVV10 single point with band energies, 7 runs (6 atoms, 252 k-points): from 9 s (bands at 123 k-points) to 55 s (bands at 2,275 k-points) on 16 vCPUs (Intel Xeon), summing to 3.2 min.", "BoltzTraP2, band interpolation and Boltzmann transport, 4 runs (6 atoms, 3 bands): from 3 s (123 irreducible k-points) to 24 s (2,275 irreducible k-points) on 4 vCPUs (AMD EPYC), summing to 37 s.", "Together these used 54 vCPU-minutes."]}}